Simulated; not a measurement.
{"material": "amorphous Zr₈₇Hf₁₃ oxide", "family": "amorphous high-κ oxides", "design": {"base": "Zr", "second": "Hf", "second_percent": 13, "third": null, "third_percent": 0, "fourth": null, "fourth_percent": 0, "nitrogen": 0}, "nominal_atomic_percent": {"Hf": 4.33, "O": 66.67, "Zr": 29.0}, "method": "One cell of this glass, which learned potentials quenched from the melt and DFT then relaxed. One cell's values scatter about the glass's. Springs kept the hot anions from pairing. So fast a quench leaves more disorder than a real glass has, and the composition may really crystallise or unmix. VASP then calculated the cells in r²SCAN+rVV10 at one k-point, without spin. A cell counts as relaxed if no force is over 0.15 eV/Å. A learned potential proposes how the ions follow a strain or a field, and directions in which it slides are pinned. That can leave one cell's modulus a fifth too high. The moduli are Voigt's averages, an upper bound. Neighbours are counted within 1.32 times the cation's usual distance to its three nearest anions, and their means are over the cations. The mean bond length averages each kind of bond's median. The formation energy is from the elements' crystals and molecules, whose runs had their own cutoff and k-meshes, with no correction. The electrons' responses are plain r²SCAN's. The spectrum is of independent electrons on a finer mesh, with the empty bands raised by HSE06's shift. Tauc's line is fitted where α is 30,000 to 200,000 per cm, and no gap is given where it ends well below the cells' lowest transitions. The index is at 633 nm, from ε∞ in a finite field, with that spectrum's dispersion.", "check_against_measurements": {"summary": "Against measurements on dense films and bulk glasses of oxides and oxynitrides, this method's mean error, and its root-mean-square error in a change, were: density 1% low and 5% (45 cases); Young's modulus 18% low and 21% (29 cases); index 1% high and 3% (34 cases); dielectric constant κ 3% low and 37% (76 cases); Tauc gap 13% low and 23% (31 cases, and 1 with no value). Over amorphous materials of all sorts, they were 1% high and 2% for 50 bond lengths, and 1% high and 13% for 53 coordination numbers. No formation energy or thermal conductivity was compared.", "properties": {"density": {"bar": "met", "least_change_taken_as_resolved": "12%"}, "Young's modulus": {"bar": "missed, with an error in a change of 21% (23% among films), against a bar of 11% and 64% for predicting no change", "least_change_taken_as_resolved": "26%"}, "refractive index": {"bar": "missed, with an error in a change of 4.1% among films, against a bar of 3.5% and 19% for predicting no change", "least_change_taken_as_resolved": "7%"}, "dielectric constant κ": {"bar": "missed, with an error in a change of 37% (45% among films), against a bar of 15% and 90% for predicting no change", "least_change_taken_as_resolved": "57%"}, "Tauc gap": {"bar": "missed, with an error in a change of 23%, against a bar of 9% and 39% for predicting no change", "least_change_taken_as_resolved": "26%"}, "mean bond length": {"bar": "missed, with an error in a change of 2.7% among films, against a bar of 2% and 22% for predicting no change", "least_change_taken_as_resolved": "4%"}, "mean coordination number": {"bar": "missed, with an error in a change of 13% (15% among films), against a bar of 10% and 69% for predicting no change", "least_change_taken_as_resolved": "17%"}}}, "known_limit": "In the comparison with measurements, five of nine films with much La or Zr had a calculated κ of 1.6 to 1.8 times the measured one, though two of LaLuO₃ had a third too little. So a rise in κ that comes from adding either may not be real.", "atoms_in_the_cell": {"Hf": 4, "O": 66, "Zr": 29}, "density_g_per_cm3": 6.239, "youngs_modulus_gpa": 141.527, "mean_coordination": 6.818, "mean_bond_length_angstrom": 2.144, "formation_energy_ev_per_atom": -3.687, "static_dielectric_constant": 26.583, "refractive_index": 2.229, "tauc_gap_ev": 5.131, "bulk_modulus_gpa": 130.281, "shear_modulus_gpa": 53.652, "electronic_dielectric_constant": 4.796, "hse06_gap_between_levels_at_gamma_ev": 5.015, "failures": [], "structure_from_the_learned_potential": {"cubic_cell_side_angstrom": 10.562, "positions_angstrom": {"Hf": [[4.34, 8.716, 4.826], [8.841, 4.201, 8.032], [10.174, 1.093, 7.109], [2.859, 1.253, 9.656]], "O": [[4.139, 7.639, 8.416], [6.633, 10.516, 7.639], [9.481, 6.178, 0.884], [8.775, 10.448, 2.927], [3.666, 7.907, 0.69], [2.199, 9.551, 8.746], [3.283, 6.896, 5.75], [6.963, 0.048, 0.74], [0.178, 7.885, 8.304], [3.278, 5.542, 3.244], [8.223, 2.914, 0.24], [1.914, 5.635, 0.36], [5.901, 6.05, 9.718], [3.488, 9.451, 6.479], [5.747, 8.008, 6.508], [8.862, 8.549, 10.182], [7.273, 5.581, 3.878], [3.487, 3.178, 6.144], [2.914, 8.229, 3.519], [8.894, 3.686, 3.558], [6.37, 8.67, 9.538], [2.011, 6.243, 8.554], [10.101, 2.101, 1.835], [5.765, 4.85, 6.11], [0.722, 2.815, 6.738], [6.897, 1.679, 3.82], [2.707, 3.068, 8.743], [0.87, 1.146, 9.021], [8.736, 3.709, 6.083], [1.154, 2.156, 4.334], [8.657, 6.098, 8.995], [8.477, 7.658, 3.182], [9.089, 2.254, 8.457], [5.269, 6.992, 4.106], [4.408, 4.867, 0.922], [1.72, 2.624, 0.585], [0.848, 7.896, 5.734], [4.072, 0.553, 4.645], [1.021, 10.125, 3.125], [6.805, 4.013, 8.445], [0.887, 8.072, 0.239], [0.03, 4.235, 9.387], [3.122, 2.54, 2.641], [8.77, 8.688, 5.549], [1.811, 4.878, 5.449], [4.96, 2.519, 9.685], [6.26, 9.454, 4.493], [0.751, 4.778, 2.928], [4.353, 10.462, 2.146], [4.161, 5.023, 8.003], [6.201, 7.587, 1.543], [9.431, 10.075, 8.127], [8.944, 0.912, 5.579], [6.11, 2.411, 1.573], [4.408, 10.406, 9.913], [9.432, 0.459, 0.029], [6.252, 2.243, 6.205], [3.863, 1.064, 7.694], [5.24, 3.918, 3.745], [10.46, 5.326, 7.186], [10.024, 5.99, 4.724], [1.809, 0.023, 0.685], [7.761, 6.432, 6.573], [7.163, 5.209, 1.342], [0.506, 7.644, 2.819], [1.123, 0.066, 6.317]], "Zr": [[9.165, 5.689, 2.818], [1.584, 6.634, 4.24], [7.614, 6.983, 0.068], [1.84, 4.348, 7.592], [0.01, 3.792, 4.927], [5.321, 9.329, 0.846], [2.172, 8.058, 7.393], [0.306, 9.669, 9.658], [4.958, 3.028, 7.713], [2.67, 1.174, 5.919], [7.175, 7.493, 4.842], [3.678, 6.287, 9.951], [7.848, 10.157, 9.446], [9.685, 7.13, 6.7], [2.017, 8.795, 1.76], [4.873, 1.672, 3.015], [7.074, 0.447, 5.608], [0.152, 6.338, 9.827], [5.544, 5.795, 2.486], [4.841, 9.613, 8.101], [6.346, 3.733, 0.003], [1.295, 1.417, 2.427], [7.139, 3.633, 4.771], [3.969, 4.934, 5.136], [9.831, 9.111, 3.792], [8.054, 1.432, 1.857], [5.86, 6.278, 7.64], [2.413, 4.335, 1.759], [10.26, 2.393, 10.304]]}}, "structure_relaxed_by_dft": {"cubic_cell_side_angstrom": 10.553, "positions_angstrom": {"Hf": [[4.336, 8.707, 4.819], [8.821, 4.198, 8.039], [10.177, 1.094, 7.119], [2.85, 1.23, 9.63]], "O": [[4.128, 7.639, 8.411], [6.638, 10.501, 7.616], [9.475, 6.193, 0.887], [8.782, 10.45, 2.933], [3.667, 7.892, 0.693], [2.196, 9.567, 8.734], [3.272, 6.899, 5.744], [6.957, 0.054, 0.73], [0.176, 7.885, 8.289], [3.27, 5.531, 3.252], [8.216, 2.927, 0.237], [1.901, 5.619, 0.36], [5.867, 6.043, 9.721], [3.484, 9.449, 6.471], [5.729, 8.002, 6.497], [8.874, 8.538, 10.172], [7.27, 5.583, 3.88], [3.492, 3.157, 6.115], [2.914, 8.215, 3.515], [8.882, 3.67, 3.547], [6.37, 8.654, 9.53], [2.012, 6.248, 8.555], [10.1, 2.095, 1.827], [5.771, 4.833, 6.107], [0.702, 2.829, 6.734], [6.901, 1.669, 3.815], [2.698, 3.041, 8.709], [0.857, 1.142, 9.006], [8.728, 3.739, 6.086], [1.151, 2.15, 4.324], [8.617, 6.079, 9.008], [8.483, 7.661, 3.183], [9.067, 2.246, 8.453], [5.255, 6.977, 4.112], [4.391, 4.849, 0.931], [1.731, 2.614, 0.576], [0.84, 7.913, 5.716], [4.089, 0.534, 4.64], [1.04, 10.107, 3.131], [6.79, 4.018, 8.438], [0.903, 8.05, 0.23], [0.019, 4.229, 9.385], [3.117, 2.532, 2.646], [8.746, 8.71, 5.547], [1.804, 4.875, 5.459], [4.956, 2.512, 9.665], [6.254, 9.431, 4.47], [0.739, 4.776, 2.931], [4.341, 10.457, 2.146], [4.144, 5.016, 7.964], [6.196, 7.589, 1.557], [9.428, 10.059, 8.115], [8.955, 0.941, 5.574], [6.101, 2.406, 1.571], [4.399, 10.387, 9.902], [9.418, 0.458, 0.032], [6.256, 2.225, 6.196], [3.875, 1.051, 7.685], [5.242, 3.91, 3.746], [10.45, 5.351, 7.226], [10.015, 5.983, 4.738], [1.795, 0.015, 0.68], [7.75, 6.444, 6.578], [7.16, 5.212, 1.344], [0.508, 7.628, 2.811], [1.127, 0.065, 6.309]], "Zr": [[9.166, 5.691, 2.812], [1.585, 6.627, 4.241], [7.603, 6.986, 0.069], [1.835, 4.356, 7.593], [0.005, 3.778, 4.911], [5.322, 9.334, 0.85], [2.165, 8.067, 7.386], [0.298, 9.655, 9.667], [4.96, 3.014, 7.691], [2.684, 1.164, 5.91], [7.168, 7.489, 4.834], [3.669, 6.287, 9.948], [7.848, 10.147, 9.421], [9.677, 7.133, 6.677], [2.019, 8.775, 1.759], [4.872, 1.684, 3.023], [7.092, 0.43, 5.585], [0.144, 6.337, 9.812], [5.535, 5.798, 2.488], [4.848, 9.595, 8.087], [6.335, 3.728, 0.006], [1.302, 1.403, 2.42], [7.137, 3.632, 4.772], [3.963, 4.933, 5.142], [9.839, 9.113, 3.802], [8.055, 1.437, 1.855], [5.852, 6.268, 7.64], [2.409, 4.323, 1.755], [10.25, 2.392, 10.294]]}}, "run_times": ["melt and quench on the learned potential PET-MAD-S 1.6 (with VASP's single points, to correct its pressure), 6 runs (99 to 102 atoms): 3,865 to 6,672 s each on 4 vCPUs (Intel Xeon).", "r²SCAN+rVV10 relaxation in VASP, 6 runs (99 to 102 atoms): 321 to 577 s each on 16 vCPUs (AMD EPYC, Intel Xeon).", "r²SCAN response to a field in VASP, 4 runs (99 to 102 atoms): 943 to 1,736 s each on 16 vCPUs (AMD EPYC, Intel Xeon).", "r²SCAN+rVV10 force constants in VASP, 4 runs (99 to 102 atoms): 568 to 755 s each on 16 vCPUs (AMD EPYC).", "r²SCAN+rVV10 elastic constants in VASP, 6 runs (99 to 102 atoms): 739 to 1,211 s each on 16 vCPUs (AMD EPYC, Intel Xeon).", "HSE06 levels in VASP, 4 runs (99 to 102 atoms): 211 to 293 s each on 16 vCPUs (AMD EPYC, Intel Xeon).", "r²SCAN optical spectrum in VASP, 4 runs (99 to 102 atoms): 604 to 1,479 s each on 16 vCPUs (AMD EPYC)."]}